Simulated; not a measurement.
{"material": "Ti₃AlC₂ on GaN(000-1)", "family": "contacts to nitride semiconductors", "design": {"semiconductor": "GaN", "face": "(000-1)", "contact": "Ti3AlC2"}, "name": "Ti₃AlC₂ on GaN(000-1)", "semiconductor": "GaN", "semiconductor_face": "(000-1)", "contact": "Ti3AlC2", "contact_structure": "MAX phase", "contact_space_group": "P6_3/mmc", "spin": "none, so any magnetic order is left out", "terminating_element": null, "segregated_element": null, "method": "Periodic cells of alternating semiconductor and contact, each with two interfaces and its own orientation of the contact, which takes the strain. The learned potential PET-MAD chose each cell's endings and arrangement. Our DFT code then relaxed all but the semiconductor's middle in r²SCAN (PAW, 480 eV). A barrier joins r²SCAN's Fermi level to the bulk's HSE06 band edges through the electrostatic potential in that middle, with spin–orbit coupling in the valence edge. It is the named face's, and the interface energy is the mean of that face's and the opposite one's. The interface energy is against the bulk semiconductor and the strained contact, whose strain energy is the learned potential's, at the chemical potentials given, which are in the middle of any range that is left free, and against the pure element for any added atoms. That with no reservoir has each cell at the potentials that favour it least, of those that the two crystals allow. A relaxation has settled once its forces are under 0.12 eV/Å and the next step promises under 0.03 eV, or once they are under 0.35 eV/Å and two steps have gained under 0.03 eV.", "check_against_measurements": {"summary": "This method failed its comparison with measurements on such contacts. Against published electron barriers of 13 contacts on GaN and AlN, it was 1.16 eV off (root mean square), though studies of n-type and p-type layers differ by more than that among themselves. Within one study, the difference between two contacts was 1.00 eV off, which is worse than the 0.42 eV of predicting none. AlGaN₂, BN, most compounds and interface energies are unchecked. That comparison came before the search was made to favour stoichiometric faces, and a rerun of most of its cases was still worse than predicting none. The calculated gaps of GaN and AlN are 3.15 and 5.61 eV, against a measured 3.43 (Liu et al., MRS Proceedings) and 6.02 (Physical Review B 82, 075208, 2010). So these values are this method's, and aren't known to be a real contact's.", "properties": {}}, "notes": ["on this polar face the barrier is rough, as the potential's slope in the semiconductor's middle is followed in a straight line to the face", "every interface is clean and at 0 K; the search lets the outer 3 to 4 Å of each crystal mix, which for a reactive metal can take up most or all of the contact, as that may be only 11 Å thick", "the search is short and can miss the lowest arrangement, and the barriers have no image lowering or band bending", "the k-mesh is shifted to leave out the zone's centre, so states at a band's very edge aren't sampled; a negative barrier means that the Fermi level lies in the band, and its size is rough", "VASP supplied the band edges' small steps from the k-mesh to the true extrema, and the spin–orbit shift", "in choosing the cells, any more or less N than a stoichiometric face has was priced at whichever end of the semiconductor's range of chemical potentials favours it least", "the search could add or remove outer atoms, so the element that meets the contact needn't be the one that usually ends this face"], "caution": "Some of these results are doubtful; see the notes after them.", "electron_barrier_eV": 0.62, "hole_barrier_eV": 2.53, "hse06_band_gap_eV": 3.15, "interface_energy_J_per_m2": -1.75, "interface_energy_with_no_reservoir_J_per_m2": 0.91, "values_are": "means over the cells", "cells_without_a_result": 0, "barrier_standard_error_eV": 0.27, "barrier_standard_error_is": "from the 0.27 eV by which such a contact's cells usually scatter", "chemical_potentials_against_the_elements_eV": {"Ga": -0.65, "N": -0.65, "Ti": -0.62, "Al": -1.86, "C": -0.93}, "cells": [{"contact_face": "(0001)", "contact_strains_percent": [3.9, 3.9], "area_angstrom2": 26.4, "formula": "C12Al3Ga24N27Ti19", "electron_barrier_eV": 0.62, "hole_barrier_eV": 2.53, "interface_energy_J_per_m2": -1.75, "rough_electron_barrier_at_the_opposite_face_eV": -0.88, "k_mesh": [6, 6, 1], "largest_force_eV_per_angstrom": 0.04, "relaxation_settled": true, "thickest_mixed_layer_angstrom": 0.5, "contact_atoms": 34, "contact_atoms_over_3.6_angstrom_from_the_semiconductors": 21, "structure_from_the_learned_potential": {"lattice_angstrom": [[4.783, 2.761, 0.0], [-4.783, 2.761, 0.0], [-0.01, 1.838, 37.839]], "species": ["Ti", "Ti", "Ti", "C", "C", "C", "Ti", "Ti", "Ti", "N", "N", "N", "Ti", "Ga", "Ga", "N", "N", "N", "Ga", "Ga", "Ga", "Ga", "N", "N", "N", "Ga", "Ga", "Ga", "N", "N", "N", "Ga", "Ga", "Ga", "N", "N", "N", "Ga", "Ga", "Ga", "N", "N", "N", "Ga", "Ga", "Ga", "N", "N", "N", "Ga", "Ga", "Ga", "N", "N", "N", "Ga", "Ga", "Ga", "N", "N", "N", "Ti", "Ti", "Ti", "C", "C", "C", "Ti", "Ti", "Ti", "C", "C", "C", "Ti", "Ti", "Ti", "Al", "Al", "Al", "Ti", "Ti", "Ti", "C", "C", "C"], "cartesian_positions_angstrom": [[3.218, 3.66, -13.739], [0.001, 3.712, -13.74], [1.564, 0.897, -13.739], [4.784, 2.756, -12.455], [1.595, 2.756, -12.55], [-1.594, 2.756, -12.55], [0.001, 1.975, -11.402], [3.069, 1.765, -11.402], [1.716, 4.526, -11.401], [3.208, 3.665, -10.095], [1.576, 0.903, -10.096], [0.003, 3.698, -10.093], [0.002, -0.005, -9.598], [0.001, 3.473, -8.13], [-3.01, 3.783, -8.131], [-0.001, 5.52, -7.611], [1.596, 2.76, -7.417], [-1.594, 2.759, -7.417], [-1.771, 1.022, -8.132], [-1.594, 2.762, -5.45], [0.001, -0.0, -5.544], [1.595, 2.761, -5.45], [-3.202, 3.674, -4.904], [3.202, 3.674, -4.903], [0.0, 3.696, -4.903], [-3.188, 3.682, -2.917], [3.188, 3.682, -2.917], [0.0, 3.682, -2.917], [-1.594, 2.761, -2.277], [0.0, 0.0, -2.277], [1.594, 2.761, -2.277], [-1.594, 2.761, -0.32], [0.0, 0.0, -0.32], [1.594, 2.761, -0.32], [-3.188, 3.682, 0.32], [3.188, 3.682, 0.32], [0.0, 3.682, 0.32], [-3.188, 3.682, 2.277], [3.188, 3.682, 2.277], [0.0, 3.682, 2.277], [-1.594, 2.761, 2.917], [0.0, 0.0, 2.917], [1.594, 2.761, 2.917], [-1.593, 2.764, 4.861], [0.001, 0.003, 4.861], [1.595, 2.764, 4.861], [-3.188, 3.684, 5.514], [3.188, 3.684, 5.514], [0.0, 3.684, 5.514], [0.0, 3.686, 7.45], [1.594, 0.924, 7.45], [-1.594, 0.924, 7.45], [1.594, 2.765, 8.108], [-1.594, 2.765, 8.108], [-0.001, 0.004, 8.108], [1.596, 2.766, 10.031], [-1.592, 2.766, 10.031], [-4.781, 2.766, 10.031], [1.596, 0.925, 10.692], [-1.593, 0.925, 10.692], [0.001, 3.686, 10.692], [-3.192, 3.681, 12.682], [3.185, 3.681, 12.682], [-0.003, 3.681, 12.682], [-1.598, 4.6, 13.623], [1.591, 4.6, 13.622], [-0.004, 1.839, 13.622], [4.777, 2.76, 14.982], [1.588, 2.759, 14.982], [-1.599, 2.759, 14.982], [3.184, 3.679, 16.203], [-0.004, 3.678, 16.203], [-3.193, 3.679, 16.203], [1.589, 4.599, 17.247], [-1.599, 4.599, 17.247], [-0.005, 1.838, 17.25], [-1.608, 2.761, 19.51], [4.774, 2.752, 19.51], [1.59, 2.761, 19.51], [1.583, 4.595, 21.784], [3.178, 1.834, 21.784], [-0.011, 1.834, 21.761], [3.18, 3.676, 22.794], [-0.01, 3.673, 22.794], [1.582, 0.915, 22.794]]}, "structure_relaxed_in_r2scan": {"lattice_angstrom": [[4.783, 2.761, 0.0], [-4.783, 2.761, 0.0], [-0.007, 1.84, 37.823]], "species": ["Ti", "Ti", "Ti", "C", "C", "C", "Ti", "Ti", "Ti", "N", "N", "N", "Ti", "Ga", "Ga", "N", "N", "N", "Ga", "Ga", "Ga", "Ga", "N", "N", "N", "Ga", "Ga", "Ga", "N", "N", "N", "Ga", "Ga", "Ga", "N", "N", "N", "Ga", "Ga", "Ga", "N", "N", "N", "Ga", "Ga", "Ga", "N", "N", "N", "Ga", "Ga", "Ga", "N", "N", "N", "Ga", "Ga", "Ga", "N", "N", "N", "Ti", "Ti", "Ti", "C", "C", "C", "Ti", "Ti", "Ti", "C", "C", "C", "Ti", "Ti", "Ti", "Al", "Al", "Al", "Ti", "Ti", "Ti", "C", "C", "C"], "cartesian_positions_angstrom": [[3.207, 3.673, -13.707], [0.001, 3.695, -13.707], [1.577, 0.911, -13.707], [4.783, 2.76, -12.413], [1.594, 2.76, -12.522], [-1.593, 2.761, -12.522], [0.001, 1.989, -11.402], [3.063, 1.769, -11.404], [1.721, 4.53, -11.404], [3.19, 3.679, -10.088], [1.593, 0.918, -10.088], [0.001, 3.681, -10.085], [0.0, -0.001, -9.626], [0.0, 3.464, -8.16], [-3.0, 3.79, -8.161], [0.0, 5.523, -7.591], [1.595, 2.761, -7.407], [-1.594, 2.761, -7.407], [-1.782, 1.029, -8.161], [-1.594, 2.761, -5.467], [0.0, -0.0, -5.577], [1.594, 2.761, -5.467], [-3.203, 3.673, -4.884], [3.203, 3.673, -4.884], [0.0, 3.698, -4.884], [-3.188, 3.682, -2.917], [3.188, 3.682, -2.917], [0.0, 3.682, -2.917], [-1.594, 2.761, -2.277], [0.0, 0.0, -2.277], [1.594, 2.761, -2.277], [-1.594, 2.761, -0.32], [0.0, 0.0, -0.32], [1.594, 2.761, -0.32], [-3.188, 3.682, 0.32], [3.188, 3.682, 0.32], [0.0, 3.682, 0.32], [-3.188, 3.682, 2.277], [3.188, 3.682, 2.277], [0.0, 3.682, 2.277], [-1.594, 2.761, 2.917], [0.0, 0.0, 2.917], [1.594, 2.761, 2.917], [-1.595, 2.762, 4.876], [-0.001, 0.001, 4.876], [1.594, 2.762, 4.876], [-3.189, 3.683, 5.503], [3.188, 3.683, 5.503], [-0.001, 3.683, 5.503], [-0.001, 3.683, 7.463], [1.593, 0.922, 7.463], [-1.596, 0.922, 7.463], [1.593, 2.763, 8.089], [-1.595, 2.763, 8.089], [-0.001, 0.002, 8.089], [1.592, 2.763, 10.051], [-1.596, 2.763, 10.051], [-4.784, 2.763, 10.051], [1.592, 0.923, 10.672], [-1.596, 0.923, 10.672], [-0.002, 3.684, 10.672], [-3.192, 3.682, 12.706], [3.185, 3.682, 12.706], [-0.004, 3.682, 12.706], [-1.598, 4.601, 13.652], [1.59, 4.601, 13.652], [-0.004, 1.84, 13.652], [4.778, 2.76, 14.98], [1.59, 2.76, 14.98], [-1.598, 2.76, 14.98], [3.184, 3.681, 16.234], [-0.004, 3.681, 16.234], [-3.193, 3.681, 16.234], [1.59, 4.601, 17.269], [-1.599, 4.601, 17.269], [-0.005, 1.84, 17.271], [-1.6, 2.755, 19.529], [4.777, 2.754, 19.529], [1.589, 2.755, 19.529], [1.589, 4.597, 21.787], [3.181, 1.836, 21.787], [-0.006, 1.836, 21.784], [3.181, 3.679, 22.805], [-0.006, 3.68, 22.808], [1.589, 0.918, 22.805]]}}], "notes_on_the_results": {"notes": ["in cell 1 the two interfaces together hold much more N than the semiconductor's formula gives, as the search could add and remove atoms; a real contact with less N to draw on could have another barrier", "a negative interface energy may mean that the two crystals gain by reacting, or may come from where a free chemical potential was put in its range. The barrier is that of the arrangements found, and another search could give a different one", "the search could add or remove atoms at the chemical potentials given, as if from a reservoir, and the interface energy includes what that gained; had the two crystals been their only source, with pure elements left over, the same cells would give 0.91 J/m², or less if those elements reacted in turn"]}, "run_times": ["structure search with the learned potential PET-MAD, 2 runs (85 to 212 atoms): 654 to 1,467 s each on 16 vCPUs (AMD EPYC).", "r²SCAN relaxation in our DFT code (85 atoms): 451 s on 16 vCPUs (AMD EPYC).", "r²SCAN single point in our DFT code (85 atoms): 314 s on 16 vCPUs (Intel Xeon)."]}